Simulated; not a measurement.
{"formula": "Sc3Pt4In4", "space_group": "Immm", "property": "electric field gradients and quadrupole couplings", "method": {"name": "r²SCAN", "program": "dft", "known_error": "These runs use's own PAW data, which differ from the ground state's."}, "notes": ["The gradients are for atoms at rest. Vzz is the tensor's principal value of largest size. A coupling is the size of eQVzz/h, for the isotope's tabulated quadrupole moment Q (Stone, IAEA, INDC(NDS)-0833, 2021). A site's number counts its element's sites in the structure's order.", "Spin–orbit coupling is left out, which can move the gradients at and beside Pt and In. In our tests it moved some heavy elements' by next to nothing, and Bi's in Bi₂Se₃ by over half."], "caution": "Some of these results are doubtful; see the notes after them.", "values": {"sites": {"Sc1": {"Vzz_1e21_V_per_m2": 6.09, "asymmetry": 0.1, "isotope": "45Sc", "quadrupole_coupling_size_MHz": 32.4, "highest_NQR_line_MHz": 6.93}, "Sc2": {"Vzz_1e21_V_per_m2": 3.71, "asymmetry": 0.0, "isotope": "45Sc", "quadrupole_coupling_size_MHz": 19.7, "highest_NQR_line_MHz": 4.23}, "Pt1": {"Vzz_1e21_V_per_m2": 25.6, "asymmetry": 0.23, "Vzz_axis": "along a"}, "Pt2": {"Vzz_1e21_V_per_m2": 10.5, "asymmetry": 0.93, "Vzz_axis": "along a"}, "In": {"Vzz_1e21_V_per_m2": -10.7, "asymmetry": 0.7, "isotope": "115In", "quadrupole_coupling_size_MHz": 199, "highest_NQR_line_MHz": 31.8}}}, "structure": {"cell": {"a": 3.418, "b": 7.863, "c": 16.162}, "sites": [["Sc", "2a", 0, 0, 0], ["Sc", "4j", 0.5, 0, 0.399], ["Pt", "4h", 0, 0.1979, 0.5], ["Pt", "4i", 0, 0, 0.2551], ["In", "8l", 0, 0.3071, 0.3385]], "relaxed_in": "r²SCAN", "starting_structure": "a guess, made by putting other elements into a known structure and scaling its cell"}, "ground_state": {"method": "r²SCAN", "program": "dft", "energy_above_hull_meV_per_atom": 73, "magnetic_order": "none"}, "notes_on_the_results": {"notes": ["By Löwdin's projections in the DFT code, Pt1's d orbitals hold 9.05 electrons, and dxy + dx²−y² − (dxz + dyz)/2 − dz² is −0.03, with z along the axis of Vzz; Pt2's d orbitals hold 9.11 electrons, and dxy + dx²−y² − (dxz + dyz)/2 − dz² is −0.06, with z along the axis of Vzz. These counts move charge from anions to cations, so they compare only between sites with like neighbours, and to about 0.03 electron. A positive imbalance makes Vzz more positive, but uneven p orbitals, which aren't counted, often outweigh it.", "The gradient at Pt1 and Pt2 is what is left of large parts that cancel.", "At Sc1, Sc2 and In, a coarser mesh of k-points may change the gradient by up to a quarter, or by 0.04 × 10²¹ V/m² where it is small.", "We haven't compared a gradient at Pt1 and Pt2 with measurement, so the known error doesn't cover it.", "Where the asymmetry is near 1, Vzz's sign and axis say little.", "The remaining notes are on the crystal's structure and ground state.", "The crystal's relaxation moved far from the starting structure."]}, "run_times": {"this_property": ["r²SCAN single point with electric field gradients (11 atoms, 900 k-points): 56 s on 4 vCPUs (Intel Xeon).", "r²SCAN single point with electric field gradients on a coarser k-mesh as a check (11 atoms, 405 k-points): 55 s on 4 vCPUs (Intel Xeon).", "r²SCAN single point (11 atoms, 405 k-points): 35 s on 4 vCPUs (AMD EPYC).", "Together these used 9.7 vCPU-minutes."]}}